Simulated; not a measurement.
{"material": "amorphous Si₇₁Sr₂₉ oxide", "family": "silicate, aluminate and oxynitride glasses", "design": {"Al": 0, "Mg": 0, "Sr": 29, "La": 0, "Y": 0, "Sc": 0, "Ta": 0, "Ti": 0, "nitrogen": 0}, "nominal_atomic_percent": {"Si": 26.2, "Sr": 10.7, "O": 63.1}, "method": "A learned potential (a NEP fitted to r²SCAN) cooled 16 melts of about 401 atoms from 3910 K at 7 K/ps in LAMMPS. Anions were kept from pairing in the melts, and any percentage of N in the name is of the anions. The densities and neighbours are the potential's, at 300 K, over the 16 that stayed amorphous. The mean coordination counts the anions around a cation, which lie within 2.1 Å of Si and 3.3 Å of Sr. The neighbours are counted in the same way. The rest are means over small cells, which the potential quenched faster. r²SCAN in the DFT code relaxed the atoms without spin, in a cell whose volume the potential had set, and HSE06 was run on the result. A gap lies between a cell's highest filled and lowest empty levels at Γ, so tail and defect states count. The formation energy is from the elements' crystals and O₂ and N₂ molecules, with no correction. The quench is many orders of magnitude faster than any real melt's, and the glass has no hydrogen or pores, so a deposited film may be denser or lighter. This composition may crystallise or unmix when it is really melted.", "check_against_measurements": {"summary": "This method's density was compared with 56 measurements on bulk silicate, aluminate and oxynitride glasses, of which 23 were new after the potential's last refit. It was 4% low on average and 11% low at worst, in the only glass with Ta, and a change between two glasses was off by 3.7% (root mean square). Only one glass had Ti, and every one with nitrogen also had Mg, Sr, Sc, Y or La. The number density is the same quantity over the known mean mass, so it has the same errors. No deposited film was compared, and nor was any gap, formation energy or coordination number.", "properties": {"density": {"bar": "met", "least_change_taken_as_resolved": "8%"}, "number density": {"bar": "met", "least_change_taken_as_resolved": "8%"}}}, "density_g_per_cm3": {"mean": 2.965, "standard_error": 0.009}, "atoms_per_nm3": {"mean": 66.532, "standard_error": 0.206}, "mean_coordination": {"mean": 4.793, "standard_error": 0.009}, "formation_energy_ev_per_atom": {"mean": -3.044, "standard_error": 0.006}, "r2scan_gap_ev": {"mean": 4.476, "standard_error": 0.066}, "hse06_gap_ev": {"mean": 5.531, "standard_error": 0.068}, "each_glass_density_g_per_cm3": [3.011, 2.974, 2.995, 2.987, 2.939, 2.905, 2.957, 2.99, 2.932, 2.967, 2.972, 2.894, 2.988, 2.929, 3.032, 2.963], "neighbours": {"Si": {"O": {"number": 4.007, "distance_angstrom": 1.633}}, "Sr": {"O": {"number": 6.715, "distance_angstrom": 2.673}}}, "small_cells": {"asked": 6, "relaxed": 6, "with_hse06": 6, "whose_relaxation_ended_early": 0, "with_crystalline_order": 0}, "run_times": ["a learned potential's quench at 7 K/ps in LAMMPS, 4 melts to a run, 4 runs (401 atoms): 3,422 to 3,602 s each on 4 vCPUs (AMD EPYC).", "a learned potential's quench of 6 small cells in LAMMPS (81 atoms): 215 s on 4 vCPUs (AMD EPYC).", "r²SCAN relaxation, 6 runs (79 to 81 atoms): 29 to 69 s each on 16 vCPUs (AMD EPYC, Intel Xeon).", "r²SCAN single point, 6 runs (79 to 81 atoms): 6 to 8 s each on 16 vCPUs (AMD EPYC, Intel Xeon).", "HSE06 single point, 6 runs (79 to 81 atoms): 11 to 37 s each on 16 vCPUs (AMD EPYC, Intel Xeon)."]}